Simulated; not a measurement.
{"formula": "Ba2AuBi", "space_group": "Fm-3m", "property": "effective masses", "method": {"name": "r²SCAN+rVV10 without spin–orbit coupling or phonons, as the bare bands' conductivity masses, averaged over each edge's carriers at 300 K", "program": "The DFT code and BoltzTraP2 26.3.1", "known_error": "Without spin–orbit coupling, masses in compounds of Tl, Pb, Bi, Po or At can be far off, and in our tests on two lead chalcogenides were about four times the measured ones or more."}, "notes": ["The distance to the next band is the least at one k-point, among the states within 0.1 eV of the edge.", "Spin–orbit coupling on its heavy atoms can change the masses markedly.", "Coordinates of k are in the reciprocal axes of the conventional cell.", "The remaining notes are on the crystal's structure and ground state.", "Without spin–orbit coupling, the gap in r²SCAN+rVV10 of a compound of Pb, Bi or Po can be far wider than the real one, as it is in PbTe and Bi₂Te₃.", "With spin–orbit coupling a gap in r²SCAN+rVV10 is usually too narrow, so it needn't be nearer the real one than the gap without."], "caution": "Some of these results are doubtful; see the notes after them.", "values": {"electron_mass_mₑ": 0.17, "electron_density_of_states_mass_mₑ": 0.87, "effective_density_of_conduction_states_at_300_K_per_cm3": 2e+19, "conduction_bottom_at": "near k = (0.44, 0, 0)", "distance_to_the_next_conduction_band_eV": 0.72, "hole_mass_mₑ": 0.26, "hole_density_of_states_mass_mₑ": 1.4, "effective_density_of_valence_states_at_300_K_per_cm3": 4.3e+19, "valence_top_at": "L", "distance_to_the_next_valence_band_eV": 0.71}, "structure": {"cell": {"a": 8.279}, "sites": [["Ba", "8c", 0.25, 0.25, 0.25], ["Au", "4a", 0, 0, 0], ["Bi", "4b", 0.5, 0.5, 0.5]], "relaxed_in": "r²SCAN+rVV10", "starting_structure": "a calculated one from the Materials Project"}, "ground_state": {"method": "r²SCAN+rVV10", "program": "dft", "energy_above_hull_meV_per_atom": 24, "magnetic_order": "none"}, "notes_on_the_results": {"notes": ["HSE06 puts the valence top near k = (0.4, 0.4, 0.4), so the holes' masses may differ from these."]}, "run_times": {"this_property": ["r²SCAN+rVV10 single point with band energies, 5 runs (4 atoms, 6×6×6 k-mesh): from 6 s (bands at 20 k-points) to 14 s (bands at 84 k-points) on 4 vCPUs (AMD EPYC), summing to 47 s.", "r²SCAN+rVV10 single point with band energies, 2 runs (4 atoms, 6×6×6 k-mesh, bands at 320 k-points): 7 s each on 16 vCPUs (AMD EPYC).", "BoltzTraP2, band interpolation and Boltzmann transport (4 atoms, 3 bands, 491 irreducible k-points): 10 s on 4 vCPUs (AMD EPYC).", "Together these used 7.5 vCPU-minutes."]}}